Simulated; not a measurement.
{"formula": "ZnFeO(PO4)", "space_group": "Cc", "property": "electric field gradients and quadrupole couplings", "method": {"name": "r²SCAN+U (U = 2.5 eV on Fe)", "program": "dft", "known_error": "In our tests on 74 crystals, none a known magnet or with a U, 83 quadrupole couplings lay typically 10% from the measured ones, but small ones can be far off, and in four salts with nearly degenerate d orbitals Fe's Mössbauer splittings were mostly 1.6 to 3 times too large."}, "notes": ["The gradients are for atoms at rest. Vzz is the tensor's principal value of largest size. A coupling is the size of eQVzz/h, for the isotope's tabulated quadrupole moment Q (Stone, IAEA, INDC(NDS)-0833, 2021). A site's number counts its element's sites in the structure's order.", "The gradients are those of the magnetic state, whose order, uneven filling of the orbitals or slight distortion can give a site a gradient or an asymmetry that the structure's symmetry forbids. Where it makes a site's atoms differ, the largest is given. An NQR line leaves out the hyperfine field of that order, which would split it.", "The remaining notes are on the crystal's structure and ground state.", "In our tests on oxides, the gap in r²SCAN with a U missed measured ones by 0.5 eV on average, and was about as often too wide as too narrow.", "r²SCAN+U can choose the wrong magnetic order, or give one to a crystal that really has none."], "caution": "Some of these results are doubtful; see the notes after them.", "structure": {"cell": {"a": 7.364, "b": 8.032, "c": 7.07, "beta": 117.69}, "sites": [["Zn", "4a", 0, 0.188, 0], ["Fe", "4a", 0.002, 0.495, 0.2713], ["P", "4a", 0.0026, 0.1402, 0.5211], ["O", "4a", 0.0026, 0.4178, 0.0199], ["O", "4a", 0.0228, 0.2494, 0.355], ["O", "4a", 0.1828, 0.0135, 0.6231], ["O", "4a", 0.3208, 0.4847, 0.9152], ["O", "4a", 0.4831, 0.2532, 0.1912]], "relaxed_in": "r²SCAN+U (U = 2.5 eV on Fe)", "starting_structure": "a calculated one from the Alexandria database"}, "values": {"sites": {"Zn": {"Vzz_1e21_V_per_m2": -11.8, "asymmetry": 0.23, "Vzz_axis": "along b (towards a neighbouring O)", "isotope": "67Zn", "quadrupole_coupling_size_MHz": 34.8, "highest_NQR_line_MHz": 10.3}, "Fe": {"Vzz_1e21_V_per_m2": -14.4, "asymmetry": 0.18}, "P": {"Vzz_1e21_V_per_m2": 1.69, "asymmetry": 0.41}, "O1": {"Vzz_1e21_V_per_m2": -5.66, "asymmetry": 0.4, "isotope": "17O", "quadrupole_coupling_size_MHz": 3.5, "highest_NQR_line_MHz": 1.02}, "O2": {"Vzz_1e21_V_per_m2": 9.24, "asymmetry": 0.17, "isotope": "17O", "quadrupole_coupling_size_MHz": 5.72, "highest_NQR_line_MHz": 1.7}, "O3": {"Vzz_1e21_V_per_m2": 8.89, "asymmetry": 0.86, "isotope": "17O", "quadrupole_coupling_size_MHz": 5.5, "highest_NQR_line_MHz": 1.49}, "O4": {"Vzz_1e21_V_per_m2": 9.0, "asymmetry": 0.84, "isotope": "17O", "quadrupole_coupling_size_MHz": 5.57, "highest_NQR_line_MHz": 1.51}, "O5": {"Vzz_1e21_V_per_m2": 9.13, "asymmetry": 0.34, "isotope": "17O", "quadrupole_coupling_size_MHz": 5.65, "highest_NQR_line_MHz": 1.66}}}, "ground_state": {"method": "r²SCAN+U", "program": "dft", "energy_above_hull_meV_per_atom": 38, "magnetic_order": "antiferromagnetic"}, "notes_on_the_results": {"notes": ["Where the asymmetry is near 1, Vzz's sign and axis say little."]}, "run_times": {"this_property": ["r²SCAN+U single point with electric field gradients (32 atoms, 120 k-points, spin-polarised): 40 s on 16 vCPUs (AMD EPYC)."]}}